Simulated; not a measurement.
{"formula": "Zr2Pd", "space_group": "I4/mmm", "property": "vacancy", "of": {"defect": "Zr vacancy", "ends_as": "Pd on Zr's site, 3.7 Å from a vacancy of Pd", "charge": 0}, "method": {"name": "r²SCAN supercell, relaxed in a fixed cell", "program": "our DFT code", "known_error": "In 25 pure metals the vacancy's energy was 0.3 eV from the measured one on average and up to 1.1 eV off; no alloy or metallic compound was checked, and of magnetic compounds only two oxides, whose O vacancies were 0.3 and 0.9 eV too high."}, "notes": ["It is in a supercell of 48 atoms that repeats every 9.4 Å.", "In the compound the chemical potential of Zr is at most its element's, and wherever it is lower, the vacancy costs less by as much."], "caution": "The crystal's structure or ground state is in some doubt; see the notes after the results.", "structure": {"cell": {"a": 3.333, "c": 10.812}, "sites": [["Zr", "4e", 0, 0, 0.3436], ["Pd", "2a", 0, 0, 0]], "relaxed_in": "r²SCAN", "starting_structure": "a measured one from the Crystallography Open Database"}, "values": {"formation_energy_with_its_atom_put_in_its_element_eV": 2.49, "the_same_with_no_atom_moved_eV": 3.2, "element_as": "ω-Zr (space group P6/mmm, lower in r²SCAN than its usual form)", "change_of_net_moment_muB": 0.0}, "ground_state": {"method": "r²SCAN", "program": "our DFT code", "energy_above_hull_meV_per_atom": 0, "magnetic_order": "none"}, "notes_on_the_results": {"notes": ["Relaxing moves the nearest atoms: 4 Pd by 0.13 Å outwards; 9 Zr by between 0.27 Å inwards and 0.04 Å outwards. One Pd atom moves into the empty site and leaves its own, so the defect is an antisite, 3.7 Å from a vacancy of Pd. The distances that shorten by 0.4 Å or more, to under 3.6 Å, are 4 Pd–Zr from 4.99 to 3.29 Å and 4 Pd–Pd from 5.90 to 3.36 Å.", "A learned potential (PET-OMat) gave DFT its first guess, and found no other low minimum by pushing the atoms around this vacancy. The potential also relaxed nearby atoms of other elements into the empty site. Only its lowest result was a further starting structure for DFT, with one Pd moved in from 3.7 Å away, though the nearest Pd lies at 2.9 Å. That led to the lowest form, in which that Pd ends 0.5 Å from the site. A form with the site still empty could persist behind a barrier, which wasn't calculated. Such a search can miss a still lower form. Also relaxed: the same site from its first guess, 0.56 eV higher (its largest move is Zr's 0.16 Å).", "The remaining notes are on the crystal's structure and ground state.", "Only estimates put some other structures of this formula higher, so one may still be lower. They rest partly on a stored DFT result in VASP's r²SCAN, shifted by a fit to the scale of our DFT code's r²SCAN, and partly on a structure that a learned potential relaxed, and DFT didn't."]}, "run_times": {"this_property": ["The learned potential PET-OMat, relaxations of a supercell with a vacancy (47 atoms, 1 defect position): 28 s on 16 vCPUs (AMD EPYC).", "Our DFT code, r²SCAN relaxation in a fixed cell, 2 runs (47 atoms, 3×3×3 k-mesh, 5 steps): 44 s and 85 s (spin-polarised) on 16 vCPUs (AMD EPYC).", "Our DFT code, r²SCAN single point, 6 runs (47 atoms, spin-polarised): from 49 s to 3.9 min (both of those: 3×3×3 k-mesh) on 16 vCPUs (AMD EPYC), summing to 13 min.", "Our DFT code, r²SCAN single point, 6 runs: from 4 s (3 atoms, 432 k-points) to 19 min (47 atoms, 3×3×3 k-mesh, spin-polarised) on 4 vCPUs (Intel Xeon), summing to 37 min.", "Our DFT code, r²SCAN relaxation in a fixed cell, 2 runs (3×3×3 k-mesh): 2.3 min (48 atoms, 4 steps) and 5.1 min (47 atoms, 6 steps) on 4 vCPUs (Intel Xeon).", "Together these used 7.2 vCPU-hours.", "Its runs, timed or not, include those on the perfect crystal, but not any shared ones behind its element's energy.", "Besides those, the learned potential PET-OMat, relaxations with an atom of another element moved into the empty site: 3 min on 16 vCPUs (Intel Xeon), for 64 vacancies at once."]}}